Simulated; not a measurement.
{"formula": "Sr3GeP4", "space_group": "Pnma", "property": "band gap", "method": {"name": "HSE06, without phonons or spin–orbit coupling, but for the values that name the coupling", "program": "dft", "known_error": "In our tests on 150 semiconductors to which it gave 1 to 4 eV, HSE06 missed the measured gap by 0.3 eV on average, and was up to about 1 eV too narrow in ionic ones."}, "notes": ["HSE06's band edges were sought on its k-mesh, at points where the ground state's bands lie at or near their edges, and where its own levels pointed to a narrower gap. So a place that symmetry doesn't fix is usually taken from those bands, and is only rough.", "Coordinates of k are in the reciprocal axes of the conventional cell."], "structure": {"cell": {"a": 8.114, "b": 10.301, "c": 9.528}, "sites": [["Sr", "4c", 0.1626, 0.25, 0.0862], ["Sr", "8d", 0.0461, 0.5493, 0.3116], ["Ge", "4c", 0.2692, 0.25, 0.5469], ["P", "4c", 0.0408, 0.25, 0.4022], ["P", "4c", 0.1975, 0.25, 0.776], ["P", "8d", 0.1235, 0.5406, 0.9669]], "relaxed_in": "r²SCAN+rVV10", "starting_structure": "a calculated one from the Alexandria database"}, "values": {"band_gap_eV": 1.32, "gap_type": "indirect", "valence_top_at": "near k = (0.3, 0, 0)", "conduction_bottom_at": "Γ", "least_direct_gap_eV": 1.35, "least_direct_gap_at": "near k = (0.13, 0, 0)", "band_gap_with_spin_orbit_eV": 1.32}, "ground_state": {"method": "r²SCAN+rVV10", "program": "dft", "energy_above_hull_meV_per_atom": 75, "band_gap_eV": 0.92, "magnetic_order": "none"}, "notes_on_the_results": {"notes": ["At their nearest, the two edges' k-points lie 0.23 Å⁻¹ apart.", "Spin–orbit coupling doesn't change the gap in r²SCAN on this structure, and so is taken not to change HSE06's."]}, "run_times": {"this_property": ["HSE06 single point with band energies (32 atoms, 12 k-points, bands at 8 k-points): 31 s on 32 vCPUs (AMD EPYC).", "r²SCAN single point (32 atoms, 3×3×3 k-mesh): 24 s on 4 vCPUs (AMD EPYC).", "r²SCAN single point (32 atoms, 54 k-points): 12 s on 16 vCPUs (AMD EPYC).", "r²SCAN single point with band energies, 2 runs (32 atoms, 36 k-points): 15 s (bands at 18 k-points) and 32 s (bands at 56 k-points) on 16 vCPUs (AMD EPYC).", "r²SCAN+SOC single point with band energies (32 atoms, 24 k-points, with a search for the band edges over many further k-points): 38 s on 16 vCPUs (AMD EPYC).", "Together these used 44 vCPU-minutes.", "Of these, the runs added for a study of the band edges with spin–orbit coupling (methods run: r²SCAN, r²SCAN+SOC) used 27 vCPU-minutes.", "A calculation may also rest on runs that weren't added for it."]}}